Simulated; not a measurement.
{"formula": "BaGeSb", "space_group": "P-6m2", "property": "orbital make-up of the electronic states", "method": {"name": "r²SCAN+rVV10, with Löwdin's projections of the states", "program": "our DFT code", "known_error": "In our tests on 61 crystals, our DFT code and VASP agreed within 0.05 eV on a centre and 1 point on a share nine times in ten, but another choice of orbitals often changes a share by 10 to 60% of itself, and typically moves a centre by 0.1 eV, or by 0.3 for an early metal's d and 0.7 for a metal's p."}, "notes": ["Our DFT code projects the states on free atoms' orbitals, made orthogonal by Löwdin's method, and our own script averages over energy, so counts and shares are approximate.", "A shell's centre is the mean energy of the middle 80% of its filled states, over all its element's atoms, and its marks are the means around their 10% and 90% points. Its count includes its share of the bonds, so a formally empty shell has one too.", "Energies are from the Fermi level, and states are counted down to −17 eV. A shell may have gaps between its marks, so its centre is a mean and needn't be a level. Weight in a distant band can pull a mark far out, and the centre too.", "Densities of states are of both spins, and are converged to about 5%, except beside narrow peaks and in dips. Those at the Fermi level are averaged over about 0.1 eV, so beside a steep edge they take in its tail.", "The rest of the states lies in shells that aren't named, such as most elements' outer s, or in no orbital, as between the atoms. Most metals' empty p shells aren't projected on, so their neighbours' counts and shares take in part of that weight.", "The empty d shell of Ba is projected on for the shares, and not for the counts.", "The d shell of Ba is wide enough to take in part of the neighbours' states, so its weight at the Fermi level can be too high.", "These states are calculated without spin–orbit coupling, which would split Ba 5p and Sb 5p."], "values": {"filled_shells": {"Ba 5p": {"electrons_per_atom": 6.0, "centre_eV": -13.97, "lower_mark_eV": -14.1, "upper_mark_eV": -13.5}, "Ge 4s": {"electrons_per_atom": 1.7, "centre_eV": -7.9, "lower_mark_eV": -10.8, "upper_mark_eV": -1.9}, "Ge 4p": {"electrons_per_atom": 3.1, "centre_eV": -2.65, "lower_mark_eV": -7.8, "upper_mark_eV": -0.6}, "Sb 5s": {"electrons_per_atom": 1.7, "centre_eV": -9.35, "lower_mark_eV": -11.0, "upper_mark_eV": -3.7}, "Sb 5p": {"electrons_per_atom": 3.8, "centre_eV": -2.91, "lower_mark_eV": -7.1, "upper_mark_eV": -1.0}}, "states_at_the_fermi_level_per_eV_per_atom": 0.43, "mean_states_per_eV_per_atom_in_ranges_from_the_fermi_level": {"−1.5 to 0 eV": 0.54, "−0.3 to 0 eV": 0.39, "0 to 0.3 eV": 0.49, "0 to 1.5 eV": 0.47}, "shares_at_the_fermi_level_percent": {"Ge 4p": 38, "Sb 5p": 27, "Ba 5d": 21, "Ge 4s": 6, "Sb 5s": 4, "the rest": 5}, "states_at_the_fermi_level_per_eV_per_atom_of_its_element": {"Ba 5d": 0.26, "Ge 4s": 0.082, "Ge 4p": 0.49, "Sb 5s": 0.046, "Sb 5p": 0.34}}, "structure": {"cell": {"a": 4.859, "c": 4.785}, "sites": [["Ba", "1a", 0, 0, 0], ["Ge", "1d", "1/3", "2/3", 0.5], ["Sb", "1f", "2/3", "1/3", 0.5]], "relaxed_in": "r²SCAN+rVV10", "starting_structure": "a calculated one from the Alexandria database"}, "ground_state": {"method": "r²SCAN+rVV10", "program": "our DFT code", "energy_above_hull_meV_per_atom": 137, "magnetic_order": "none"}, "notes_on_the_results": {"notes": ["Within 1.5 eV of the Fermi level the density of states, per eV and atom and averaged over about 0.1 eV, is highest (0.90) at −1.35 eV. It stays above half of that from −1.63 to −0.68 eV, which reaches beyond those 1.5 eV. Within 1.5 eV of the Fermi level it is lowest (0.36) at −0.30 eV."]}, "run_times": {"this_property": ["Our DFT code, r²SCAN+rVV10 single point with density of states, 2 runs (3 atoms, 648 k-points, 3,584-point k-mesh for the density of states): 29 to 32 s each on 4 vCPUs.", "Of these, the runs added for the analysis of the shells (methods run: r²SCAN+rVV10) used 1.9 vCPU-minutes.", "Of these, the runs added for the analysis of the Fermi level (methods run: r²SCAN+rVV10) used 2.1 vCPU-minutes.", "A calculation may also rest on runs that weren't added for it."]}}